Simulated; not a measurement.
{"formula": "RbKAu2F8", "space_group": "I-4", "property": "relaxed structure and formation energy", "method": {"name": "r²SCAN", "program": "our DFT code", "known_error": "On oxides and halides in our tests, it missed measured formation enthalpies by 0.07 eV per atom and volumes by 1% on average. Its competing phases and elements may have used any of our builds. Put on one zero, their energies agreed within 0.13 meV per atom in nine of ten, but about one magnetic run in fifty ended in another state."}, "notes": ["A learned potential took the relaxation's first steps, and DFT finished it. No distortion of lower symmetry was looked for, except any that an order of spins or orbitals brings, so the crystal may be unstable against one.", "The values with spin–orbit coupling rest on a further run, with no atom moved. All the others leave it out. In our tests on six compounds, our DFT code and VASP differed by 0.01 eV per atom on average in the coupling's effect on the formation energy.", "The hull is built from a list of measured and predicted phases of these elements, in the same method. Most of those were relaxed by a learned potential and then loosely by DFT, which in a few left the potential's cell as it was.", "In our tests the cohesive energies of 22 transition metals missed by 0.4 eV per atom on average, and a compound carries its elements' errors in proportion.", "A label such as Au1 counts that element's sites, in the structure's order.", "The formation energy is relative to bcc Rb, bcc K, fcc Au and F₂ molecules.", "Our list of phases has no other structure of this formula, so none was compared.", "In our tests on compounds of Rh, Ir, Pd, Pt or Au with oxygen or a halogen, the gap in r²SCAN was typically 30 to 50% narrower than HSE06's, which may itself be too wide.", "With spin–orbit coupling a gap in r²SCAN is usually too narrow, so it needn't be nearer the real one than the gap without."], "values": {"formation_energy_eV_per_atom": -1.933, "energy_above_hull_meV_per_atom": 27, "cohesive_energy_eV_per_atom": 3.22, "band_gap_eV": 2.98, "gap_is_direct": false, "least_direct_gap_eV": 3.02, "density_g_per_cm3": 5.55, "volume_Å3_per_atom": 16.71, "magnetic_order": "none", "formation_energy_with_spin_orbit_eV_per_atom": -1.952, "band_gap_with_spin_orbit_eV": 2.72, "least_direct_gap_with_spin_orbit_eV": 2.76, "dimensions_of_bonding": 3, "is_polar": false, "nearest_neighbours_Å": {"Au–F": 1.93, "K–F": 2.68, "Rb–F": 2.89}, "neighbours": {"Rb": "8 F (4 at 2.89 and 4 at 2.97 Å)", "K": "8 F (4 at 2.68 and 4 at 2.85 Å)", "Au1": "4 F at 1.93 Å [AuF₄ square]", "Au2": "4 F at 1.94 Å [AuF₄ square]", "F1": "1 Au at 1.93 Å, 1 K at 2.85 Å and 1 Rb at 2.89 Å", "F2": "1 Au at 1.94 Å, 1 K at 2.68 Å and 1 Rb at 2.97 Å"}, "lowest_mixture_of_other_formulas": [{"formula": "KAuF4", "space_group": "I4/mcm", "share_of_atoms": 0.5, "formation_energy_eV_per_atom": -1.965, "structure_is_from": "the Materials Project"}, {"formula": "RbAuF4", "space_group": "I4/mcm", "share_of_atoms": 0.5, "formation_energy_eV_per_atom": -1.954, "structure_is_from": "the Materials Project"}], "energy_above_that_mixture_meV_per_atom": 27}, "structure": {"cell": {"a": 6.196, "c": 10.448}, "sites": [["Rb", "2a", 0, 0, 0], ["K", "2c", 0, 0.5, 0.25], ["Au", "2b", 0, 0, 0.5], ["Au", "2d", 0, 0.5, 0.75], ["F", "8g", 0.0773, 0.302, 0.4921], ["F", "8g", 0.1231, 0.2127, 0.756]], "relaxed_in": "r²SCAN", "before_relaxation": {"source": "a calculated one from the Alexandria database", "space_group": "I-4", "cell": {"a": 6.301, "c": 10.887}, "sites": [["Rb", "2a", 0, 0, 0], ["K", "2c", 0, 0.5, 0.25], ["Au", "2b", 0, 0, 0.5], ["Au", "2d", 0, 0.5, 0.75], ["F", "8g", 0.0828, 0.3008, 0.4918], ["F", "8g", 0.1201, 0.2109, 0.7566]]}}, "notes_on_the_results": {"notes": ["No moments survive from a start with parallel spins.", "The band gap is indirect, from the zone-boundary point k = (0.5, 0.5, 0.5) to Γ. The least direct gap lies at Γ. Here k is in the reciprocal axes of the conventional cell."]}, "run_times": {"relaxation_and_ground_state": ["The learned potential PET-MAD, first guess at the structure, which DFT may not use (12 atoms): 8 s on 4 vCPUs (AMD EPYC).", "Our DFT code, r²SCAN single point, 3 runs (12 atoms): from 8 s (32 k-points) to 20 s (200 k-points) on 4 vCPUs (Intel Xeon), summing to 47 s.", "Our DFT code, r²SCAN relaxation (12 atoms, 4×4×4 k-mesh, 5 steps): 22 s on 4 vCPUs (Intel Xeon).", "Our DFT code, r²SCAN single point with band energies, 3 runs (12 atoms, 4×4×4 k-mesh): from 13 s (bands at 15 k-points) to 25 s (bands at 63 k-points) on 4 vCPUs (Intel Xeon), summing to 55 s.", "Our DFT code, r²SCAN+SOC single point with band energies, 2 runs (12 atoms, 32 k-points): 8 s (bands at 11 k-points) and 22 s (with a search for the band edges over many further k-points) on 16 vCPUs (Intel Xeon).", "Together these used 17 vCPU-minutes."]}}